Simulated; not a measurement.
{"formula": "Cs3Rb(TeO3)2", "space_group": "P-3m1", "property": "band gap", "method": {"name": "HSE06, without phonons or spin–orbit coupling, but for the values that name the coupling", "program": "dft", "known_error": "In our tests on crystals other than halides to which it gave 4 to 6 eV, HSE06 missed 14 measured band gaps by 0.4 eV on average, nearly always too narrow, and 28 edges of absorption by as much, either way."}, "notes": ["HSE06's band edges were sought on its k-mesh, at points where the ground state's bands lie at or near their edges, and where its own levels pointed to a narrower gap. So a place that symmetry doesn't fix is usually taken from those bands, and is only rough.", "The change that spin–orbit coupling makes to the gap is from HSE06 made self-consistent with it.", "Coordinates of k are in the reciprocal axes of the conventional cell."], "structure": {"cell": {"a": 6.611, "c": 7.858}, "sites": [["Cs", "1a", 0, 0, 0], ["Cs", "2d", "1/3", "2/3", 0.3598], ["Rb", "1b", 0, 0, 0.5], ["Te", "2d", "1/3", "2/3", 0.8308], ["O", "6i", 0.1892, 0.8108, 0.7227]], "relaxed_in": "r²SCAN+rVV10", "starting_structure": "a calculated one from the Alexandria database"}, "values": {"band_gap_eV": 4.65, "gap_type": "indirect", "valence_top_at": "L", "conduction_bottom_at": "K", "least_direct_gap_eV": 4.81, "least_direct_gap_at": "near k = (0.33, 0.3, 0.49)", "band_gap_with_spin_orbit_eV": 4.65, "least_direct_gap_with_spin_orbit_eV": 4.79}, "ground_state": {"method": "r²SCAN+rVV10", "program": "dft", "energy_above_hull_meV_per_atom": 0, "band_gap_eV": 3.78, "band_gap_with_spin_orbit_eV": 3.78, "magnetic_order": "none"}, "run_times": {"this_property": ["HSE06 single point with band energies, 2 runs (12 atoms, 18 k-points): 19 s (bands at 5 k-points) and 20 s (bands at 2 k-points) on 16 vCPUs (Intel Xeon).", "HSE06+SOC single point with band energies (12 atoms, 18 k-points, bands at 2 k-points): 3.0 min on 16 vCPUs (Intel Xeon).", "Together these used 58 vCPU-minutes."]}}